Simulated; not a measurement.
{"series": "infrared bands: dissociative adsorption, as the face changes (reaction: GeH₄(g) → GeH₃* + H*; crystal: Si; cover of the other sites: H; site's atoms: Ge and Ge)", "what_changes": "the face", "about": "These values are gathered from the members' own records, and the series may have further members that aren't given here. A pair of members is compared in the methods that have both. The methods disagree on it if two put it in opposite orders, each by more than any stated margin, and it's otherwise too close to tell if one is within that margin. Signs are counted likewise. A percentage is null where the mean size is within the margin. Agreement between methods doesn't show that they're right.", "quantities": [{"quantity": "the harmonic wavenumber of the mean M–H stretch of MH₃, after the step, in cm⁻¹", "methods_and_checks": ["Plane-wave PAW DFT on slabs in VASP 6.6.1, with each method's force constants at its own minimum, for the atoms around the named group alone. In the quantity's name, M stands for an added group's central atom, A for one of the face's own atoms other than C, N, O or a chalcogen, and Hal for a halogen. A mean is over r²SCAN+rVV10's modes of that motion, by our code's assignment, whatever their phase or intensity, so neither it nor a highest mode need be where a member's band peaks. The other methods' modes are matched to those. Anharmonicity, which these values lack, lowers a stretch of H by about 4%, or more if it's hydrogen-bonded. Against 31 measured bands of groups on semiconductors, r²SCAN+rVV10's wavenumbers (with anharmonicity for stretches of H, and otherwise harmonic) are a median 0.6% off, or 12 cm⁻¹, with 12 too high. 30 are within 6%, and the worst is 7% off. Of 23 differences of 20 cm⁻¹ or more between like bands, 23 have the right sign, and their median error is 30%. That passed our marks, which were a median of 2.5%, nine in ten within 6%, four signs in five, and differences to 50%."], "members": [{"member": "(001)-2×1, at the two atoms of one dimer (bare Ge and bare Ge)", "note": "Here it's the mean Ge–H stretch of GeH₃ on Ge.", "r²SCAN+rVV10": 2137.0, "rev-vdW-DF2": 2060.0, "PBEsol": 2082.0}, {"member": "(110), at two bonded surface atoms (bare Ge and bare Ge)", "note": "Here it's the mean Ge–H stretch of GeH₃ on Ge.", "r²SCAN+rVV10": 2136.0, "rev-vdW-DF2": 2057.0, "PBEsol": 2075.0}], "agreement": {"margin": 10.0, "all methods": {"on_each_member's_sign": {"agree": 2, "disagree": 0}, "on_each_pair's_order": {"agree": 0, "disagree": 0, "too_close_to_tell": 1}}, "rev-vdW-DF2 against r²SCAN+rVV10": {"on_each_member's_sign": {"agree": 2, "disagree": 0}, "on_each_pair's_order": {"agree": 0, "disagree": 0, "too_close_to_tell": 1}, "mean_difference": -78.0, "mean_absolute_difference_as_percent_of_the_mean_size": 3.7, "mean_absolute_difference_in_changes_between_members_as_percent_of_their_mean_size": null}, "PBEsol against r²SCAN+rVV10": {"on_each_member's_sign": {"agree": 2, "disagree": 0}, "on_each_pair's_order": {"agree": 0, "disagree": 0, "too_close_to_tell": 1}, "mean_difference": -58.0, "mean_absolute_difference_as_percent_of_the_mean_size": 2.7, "mean_absolute_difference_in_changes_between_members_as_percent_of_their_mean_size": null}}}, {"quantity": "the harmonic wavenumber of the mean umbrella of MH₃, after the step, in cm⁻¹", "methods_and_checks": ["Plane-wave PAW DFT on slabs in VASP 6.6.1, with each method's force constants at its own minimum, for the atoms around the named group alone. In the quantity's name, M stands for an added group's central atom, A for one of the face's own atoms other than C, N, O or a chalcogen, and Hal for a halogen. A mean is over r²SCAN+rVV10's modes of that motion, by our code's assignment, whatever their phase or intensity, so neither it nor a highest mode need be where a member's band peaks. The other methods' modes are matched to those. Anharmonicity, which these values lack, lowers a stretch of H by about 4%, or more if it's hydrogen-bonded. Against 31 measured bands of groups on semiconductors, r²SCAN+rVV10's wavenumbers (with anharmonicity for stretches of H, and otherwise harmonic) are a median 0.6% off, or 12 cm⁻¹, with 12 too high. 30 are within 6%, and the worst is 7% off. Of 23 differences of 20 cm⁻¹ or more between like bands, 23 have the right sign, and their median error is 30%. That passed our marks, which were a median of 2.5%, nine in ten within 6%, four signs in five, and differences to 50%."], "members": [{"member": "(001)-2×1, at the two atoms of one dimer (bare Ge and bare Ge)", "note": "Here it's the mean umbrella of GeH₃ on Ge.", "r²SCAN+rVV10": 763.0, "rev-vdW-DF2": 740.0, "PBEsol": 729.0}, {"member": "(110), at two bonded surface atoms (bare Ge and bare Ge)", "note": "Here it's the mean umbrella of GeH₃ on Ge.", "r²SCAN+rVV10": 780.0, "rev-vdW-DF2": 748.0, "PBEsol": 732.0}], "agreement": {"margin": 10.0, "all methods": {"on_each_member's_sign": {"agree": 2, "disagree": 0}, "on_each_pair's_order": {"agree": 0, "disagree": 0, "too_close_to_tell": 1}}, "rev-vdW-DF2 against r²SCAN+rVV10": {"on_each_member's_sign": {"agree": 2, "disagree": 0}, "on_each_pair's_order": {"agree": 0, "disagree": 0, "too_close_to_tell": 1}, "mean_difference": -27.5, "mean_absolute_difference_as_percent_of_the_mean_size": 3.6, "mean_absolute_difference_in_changes_between_members_as_percent_of_their_mean_size": 52.9}, "PBEsol against r²SCAN+rVV10": {"on_each_member's_sign": {"agree": 2, "disagree": 0}, "on_each_pair's_order": {"agree": 0, "disagree": 0, "too_close_to_tell": 1}, "mean_difference": -41.0, "mean_absolute_difference_as_percent_of_the_mean_size": 5.3, "mean_absolute_difference_in_changes_between_members_as_percent_of_their_mean_size": 82.4}}}]}